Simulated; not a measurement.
{"formula": "W3Al2Si4", "space_group": "C2", "property": "optical response and colour of a metal", "method": {"name": "r²SCAN", "program": "dft", "known_error": "In our tests on 21 metals, its reflectance near 633 nm missed the measured one by 4 percentage points in the median, but by 19 to 28 in copper, TiN and AuAl₂, and in an earlier test by 38 in VN."}, "notes": ["The spectrum is that of independent particles, without local fields or spin–orbit coupling. The free electrons' damping isn't calculated, but taken as 0.1 eV. The transitions between bands are smeared by 0.1 eV, and their lifetimes, which would smooth peaks and dips, are left out.", "A reflectance is a flat surface's at normal incidence, and the colour is that of its mirror reflection in daylight. They and ε are means over polarisations. The film is free-standing and has that mean ε, and the sunlight is AM1.5G. The sphere is far smaller than the wavelength, and a value for a range is a mean over photon energy.", "The lowest plasmon is taken as the first energy at which ε₁ rises through zero with an ε₂ under 2, or under 5 if that zero is sharp. The strongest peak of energy loss can lie far higher. Over 8 eV ε₁ often grazes zero, so the plasmon can be many eV wide, and another zero could have counted. Its energy hasn't been tested against measurement."], "structure": {"cell": {"a": 4.685, "b": 8.152, "c": 6.546, "beta": 90.17}, "sites": [["W", "2a", 0, 0, 0], ["W", "4c", 0.2484, 0.7459, 0.3233], ["Al", "4c", 0.2418, 0.4158, 0.3387], ["Si", "2a", 0, 0.3419, 0], ["Si", "2a", 0, 0.6563, 0], ["Si", "4c", 0.2449, 0.5817, 0.6674]], "relaxed_in": "r²SCAN", "starting_structure": "a calculated one, made by putting other elements into a structure from the Materials Project or the Crystallography Open Database and relaxing it with the learned potential PET-OMat"}, "values": {"unscreened_plasma_energy_of_free_electrons_eV": 2.82, "least_unscreened_plasma_energy_over_polarisations_eV": 2.11, "polarisation_of_plasmon_and_onset": "in the direction in which the crystal conducts best", "lowest_plasmon_eV": 21.63, "interband_onset_eV": null, "reflectance_percent": {"450 nm": 46, "550 nm": 47, "633 nm": 46, "650 nm": 46}, "permittivity_at_633_nm": {"ε1": 20, "ε2": 14}, "interband_ε2": {"0.5 eV": 26, "0.75 eV": 15, "1 eV": 8.2, "1.25 eV": 5.0, "1.5 eV": 6.0, "2 eV": 14, "3 eV": 17, "5 eV": 23}, "colour_CIELAB": {"L*": 74, "a*": -1, "b*": 0, "C*": 1}, "sunlight_absorbed_by_an_opaque_piece_percent": 56, "daylight_through_a_10_nm_film_percent": 23, "width_of_hyperbolic_range_eV": 0.0, "absorption_of_a_small_sphere_in_water_um2_per_um3": {"400 to 700 nm": 6.3, "700 to 1350 nm": 3.0}, "mean_interband_ε2_from_800_to_2500_nm": 11}, "ground_state": {"method": "r²SCAN", "program": "dft", "energy_above_hull_meV_per_atom": 0, "magnetic_order": "none"}, "notes_on_the_results": {"notes": ["The free electrons' plasma energy is 2.82 eV (3.7 along c, 2.4 along b and 2.1 along a). The plasmon is given for light polarised in the direction in which the crystal conducts best. That polarisation's ε₁ first rises through zero at 0.97 eV, but with an ε₂ of 5.6 that is too damped to count as a plasmon. The lowest zero that is sharp, or has little loss, is the plasmon at 21.63 eV.", "Up to 8 eV, the mean ε₂ of the transitions between bands has local peaks of 19 at 3.2 eV and 23 at 5.1 eV. For light polarised in the direction in which the crystal conducts best, the ε₂ of the transitions between bands is already over 1 at 0.3 eV, the lowest energy that is looked at, so no onset is given. A clear window, in which it stays under 1 just above the plasmon, is looked for only where the plasmon lies under 5 eV.", "Between 0.5 and 5 eV, a small sphere of it in water absorbs with its most prominent peak at 0.93 eV, where its cross-section for each volume is 7.7 μm² per μm³ and ε is −1.8 + 6.3i for the polarisation that absorbs most. By 5 eV that cross-section has risen further, to 20. The sphere's plasmon needs ε₁ near −3.5 and a small ε₂.", "From 0.3 eV, the lowest energy that is looked at, to 0.96 eV, ε₁ is negative for one polarisation and positive for another, and that is the widest of several such stretches. But to count as hyperbolic it has to be larger in size than ε₂ in both, and no such range is 0.05 eV wide. Within that stretch it comes nearest at 0.87 eV, where ε is −5.4 + 8.1i at 3° from c and 8.4 + 13i along b."]}, "run_times": {"this_property": ["r²SCAN single point with independent-particle optics (9 atoms, 480 k-points, 240-point k-mesh for the optics, 88 bands, k·p interpolation between the k-points): 78 s on 4 vCPUs (AMD EPYC)."]}}